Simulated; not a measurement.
{"formula": "Mg15Mn", "space_group": "P-6m2", "property": "Bader charges", "method": {"name": "r²SCAN, with Bader's analysis of the density", "program": "our DFT code", "known_error": "In our tests on over 100 crystals, our DFT code's and VASP's mean charges of an element differed by 0.01 e in the median, and by about 0.3 e at most, in perchlorates, where our DFT code's match a calculation with all the electrons."}, "notes": ["A Bader charge is not an oxidation state: in a salt it's usually smaller, and in an alloy it also counts how the atoms share the space.", "Our own script averages the atoms' charges, and gives any maximum of the density on a bond between two like atoms of a non-metal or metalloid to those atoms.", "Electrons between the atoms, as in an electride, count as an atom's unless the density has a maximum there.", "The remaining notes are on the crystal's structure and ground state.", "r²SCAN can give a metal moments that are too large, or that the real one lacks, and can choose the wrong order."], "caution": "Some of these results are doubtful; see the notes after them.", "structure": {"cell": {"a": 6.319, "c": 10.179}, "sites": [["Mg", "1a", 0, 0, 0], ["Mg", "2h", "1/3", "2/3", 0.2489], ["Mg", "3j", 0.5007, 0.4993, 0], ["Mg", "3k", 0.4997, 0.5003, 0.5], ["Mg", "6n", 0.8358, 0.1642, 0.2555], ["Mn", "1b", 0, 0, 0.5]], "relaxed_in": "r²SCAN", "starting_structure": "a calculated one from the Alexandria database"}, "values": {"mean_charges_e": {"Mg": null, "Mn": -4.5}, "mean_basin_volumes_Å3": {"Mg": 17.3, "Mn": 64.0}, "electrons_outside_the_atoms_per_formula_unit": null}, "ground_state": {"method": "r²SCAN", "program": "our DFT code", "energy_above_hull_meV_per_atom": 22, "magnetic_order": "ferromagnetic"}, "notes_on_the_results": {"notes": ["The density has maxima away from the nuclei, whose 2.79 electrons per formula unit belong to no atom.", "Some are so faint that a small change of the density could remove them. Mg has +0.49 e with them and about +0.30 without, so its charge is not settled.", "The basins leave out 8% of the cell, where the density is under 0.001 electrons per bohr³ or belongs to no atom."]}, "run_times": {"this_property": ["Our DFT code, r²SCAN single point with Bader charges (16 atoms, 968 k-points, spin-polarised): 1.7 min on 16 vCPUs (AMD EPYC)."]}}